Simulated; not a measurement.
{"formula": "C13H10I2N2O", "space_group": "C2/c", "property": "effective masses", "method": {"name": "r²SCAN+rVV10 without spin–orbit coupling or phonons, as the bare bands' conductivity masses, averaged over each edge's carriers at 300 K", "program": "The DFT code and BoltzTraP2 26.3.1"}, "notes": ["A carrier's mass is the harmonic mean over directions.", "The distance to the next band is the least at one k-point, among the states within 0.1 eV of the edge.", "Spin–orbit coupling on its heavy atoms can change the masses markedly.", "Coordinates of k are in the reciprocal axes of the conventional cell.", "The remaining notes are on the crystal's structure and ground state.", "In a crystal of molecules, the gap in r²SCAN+rVV10 was typically 35 to 45% narrower than by G₀W₀ in our tests."], "caution": "Some of these results are doubtful; see the notes after them.", "values": {"electron_mass_mₑ": 2.1, "electron_masses_by_direction_mₑ": {"at 29° from the normal to the ab plane": 1.2, "along b": 3.1, "at 11° from [10−1]": 3.9}, "electron_density_of_states_mass_mₑ": 2.5, "effective_density_of_conduction_states_at_300_K_per_cm3": 1e+20, "conduction_bottom_at": "Γ", "distance_to_the_next_conduction_band_eV": 0.08, "hole_mass_mₑ": 3.5, "hole_masses_by_direction_mₑ": {"at 11° from [101]": 1.4, "along b": 13, "at 27° from c": 20}, "hole_density_of_states_mass_mₑ": 9.9, "effective_density_of_valence_states_at_300_K_per_cm3": 7.8e+20, "valence_top_at": "near k = (0, 0.13, 0)", "distance_to_the_next_valence_band_eV": 0.0}, "structure": {"cell": {"a": 28.947, "b": 4.618, "c": 9.639, "beta": 92.48}, "sites": [["C", "4e", 0, 0.1451, 0.25], ["C", "8f", 0.066, 0.3244, 0.4913], ["C", "8f", 0.0713, 0.1036, 0.3945], ["C", "8f", 0.1042, 0.4343, 0.5656], ["C", "8f", 0.1152, -0.0098, 0.3753], ["C", "8f", 0.1478, 0.3194, 0.5446], ["C", "8f", 0.1535, 0.0967, 0.4502], ["H", "8f", 0.0337, 0.2324, 0.7985], ["H", "8f", 0.032, 0.4075, 0.5111], ["H", "8f", 0.0998, 0.3933, 0.1402], ["H", "8f", 0.1195, 0.1824, 0.801], ["H", "8f", 0.1874, 0.0071, 0.4336], ["O", "4e", 0, 0.4135, 0.25], ["N", "8f", 0.0333, 0.016, 0.8189], ["I", "8f", 0.2057, 0.4835, 0.658]], "relaxed_in": "r²SCAN+rVV10", "starting_structure": "a measured one from the Crystallography Open Database"}, "ground_state": {"method": "r²SCAN+rVV10", "program": "dft", "energy_above_hull_meV_per_atom": 269, "magnetic_order": "none"}, "notes_on_the_results": {"notes": ["The valence band comes within 0.02 eV of its top at Γ too.", "The remaining notes are on the crystal's structure and ground state.", "Its volume ends 6% smaller than in the measured structure from which it began. The calculation leaves out thermal and zero-point expansion."], "on_the_method": {"known_error": "We have no test on crystals of molecules or on bands as narrow as its holes', whose masses depend strongly on the functional, and whose real carriers often hop as small polarons."}}, "run_times": {"this_property": ["r²SCAN+rVV10 single point with band energies, 7 runs (56 atoms, 25 k-points): from 8 s (bands at 1 k-point) to 68 s (bands at 320 k-points) on 16 vCPUs (AMD EPYC), summing to 3.7 min.", "BoltzTraP2, band interpolation and Boltzmann transport (56 atoms, 10 bands, 521 irreducible k-points): 20 s on 4 vCPUs (AMD EPYC).", "Together these used 61 vCPU-minutes."]}}